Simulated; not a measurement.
{"formula": "BaSe2O5", "space_group": "P2_1/c", "property": "Seebeck coefficient against doping and temperature", "of": {"carriers": "holes"}, "method": {"name": "Boltzmann equation at a constant relaxation time, on HSE06's bands with spin–orbit coupling, as our own script fitted them to its levels and r²SCAN's", "program": "The DFT code and BoltzTraP2 26.3.1", "known_error": "In our only tests with gaps over 1 eV in r²SCAN, on three oxides and TiCoSb, whose gaps reach 2.2 eV, it fell short of all 14 measured coefficients, typically by a third. Our checks add no k-points between the lines that a note describes, so a value can occasionally be off by several times what they show, above all where many bands cross near an edge, as in a supercell."}, "notes": ["Each mass is that of one parabolic band with as many holes and the same conductivity or Seebeck coefficient.", "The values without an axis are for grains of all orientations side by side. In so low a symmetry the axes are the conductivity's principal ones, which are found anew at each doping and temperature.", "While one sign of carrier conducts, the coefficient depends on how the relaxation time changes with energy, and not on its length. The second set of values has scattering in proportion to the density of states, which in doped crystals missed measurements by more, nearly always falling short, and sometimes had the wrong sign.", "Doping only moves the Fermi level in the static crystal's bands, which is crude at 10²¹ per cm³. Phonon drag and polarons are left out, and whether the crystal can be so doped or so heated isn't calculated.", "The remaining notes are on the crystal's structure and ground state.", "The gap in r²SCAN is typically 20 to 30% too narrow, by our tests."], "caution": "Some of these results are doubtful; see the notes after them.", "structure": {"cell": {"a": 4.577, "b": 11.756, "c": 9.786, "beta": 92.48}, "sites": [["Ba", "4e", 0.2434, 0.1692, 0.4619], ["Se", "4e", 0.1852, 0.6053, 0.7436], ["Se", "4e", 0.2688, 0.5808, 0.355], ["O", "4e", 0.1169, 0.0358, 0.1578], ["O", "4e", 0.1554, 0.1566, 0.7584], ["O", "4e", 0.2335, 0.6913, 0.4598], ["O", "4e", 0.2404, 0.5585, 0.9043], ["O", "4e", 0.2887, 0.6388, 0.2001]], "relaxed_in": "r²SCAN", "starting_structure": "a calculated one from the Materials Project"}, "values": {"net_doping_per_cm3": [1e+18, 1e+19, 1e+20, 1e+21], "seebeck_coefficient_microvolt_per_K": {"300 K": [735, 537, 339, 142], "600 K": [791, 592, 394, 195], "900 K": [822, 624, 425, 226]}, "seebeck_coefficient_with_scattering_by_density_of_states_microvolt_per_K": {"300 K": [742, 544, 348, 165], "600 K": [793, 595, 396, 193], "900 K": [812, 614, 415, 212]}, "seebeck_coefficient_by_axis_microvolt_per_K": {"best conducting": {"300 K": [754, 555, 357, 156], "600 K": [799, 600, 402, 200], "900 K": [826, 627, 428, 228]}, "second": {"300 K": [678, 480, 281, 90], "600 K": [763, 565, 367, 181], "900 K": [821, 623, 426, 236]}, "third": {"300 K": [692, 493, 294, 80], "600 K": [745, 547, 349, 159], "900 K": [784, 586, 388, 192]}}, "conductivity_over_relaxation_time_1e18_per_ohm_m_s": {"300 K": [0.0052, 0.052, 0.52, 4.9], "600 K": [0.0048, 0.048, 0.48, 4.7], "900 K": [0.0045, 0.045, 0.45, 4.5]}, "conductivity_over_relaxation_time_by_axis_1e18_per_ohm_m_s": {"best conducting": {"300 K": [0.011, 0.11, 1.1, 12], "600 K": [0.012, 0.12, 1.2, 12], "900 K": [0.011, 0.11, 1.1, 11]}, "second": {"300 K": [0.0021, 0.021, 0.2, 1.5], "600 K": [0.0014, 0.014, 0.14, 1.2], "900 K": [0.0012, 0.012, 0.12, 1.2]}, "third": {"300 K": [0.0021, 0.02, 0.2, 1.4], "600 K": [0.0013, 0.013, 0.13, 1.0], "900 K": [0.001, 0.01, 0.099, 0.89]}}, "fermi_level_below_the_valence_band_top_eV": {"300 K": [-0.16, -0.1, -0.04, 0.03], "600 K": [-0.37, -0.25, -0.13, 0.0], "900 K": [-0.59, -0.41, -0.23, -0.04]}, "conductivity_mass_in_electron_masses": {"300 K": [5.4, 5.4, 5.5, 5.8], "600 K": [5.9, 5.9, 5.9, 6.0], "900 K": [6.2, 6.2, 6.2, 6.3]}, "seebeck_mass_in_electron_masses": {"300 K": [6.5, 6.5, 6.4, 5.7], "600 K": [5.0, 5.0, 5.0, 4.6], "900 K": [4.3, 4.2, 4.2, 4.0]}, "highest_power_factor_over_relaxation_time_1e10_W_per_m_K2_s": {"300 K": 10, "600 K": 18, "900 K": 23}, "doping_at_that_power_factor_per_cm3": {"300 K": 7e+20, "600 K": 1e+21, "900 K": 1e+21}, "seebeck_coefficient_at_that_power_factor_microvolt_per_K": {"300 K": 178, "600 K": 195, "900 K": 226}, "gap_of_these_bands_eV": 4.91}, "ground_state": {"method": "r²SCAN", "program": "dft", "energy_above_hull_meV_per_atom": 0, "magnetic_order": "none"}, "notes_on_the_results": {"notes": ["The holes are so heavy that they may hop rather than move in bands, which the calculation assumes.", "The bands are r²SCAN's, corrected by a fit to HSE06's own levels at 36 k-points. Near the edges the fit misses a point that is left out of it by about 2 meV, on average.", "The bands have a gap of 4.91 eV, against a gap of 3.94 eV in r²SCAN with spin–orbit coupling.", "Within 0.3 eV of their top, the valence bands have maxima at the zone-boundary point k = (0.5, 0, 0) (one valley, shared by 2 bands), at the zone-boundary point k = (0.5, 0.5, −0.5) (one valley, 0.14 eV lower) and at the zone-boundary point k = (0.5, 0, −0.5) (one valley, shared by 2 bands, 0.23 eV lower). Here k is in the reciprocal axes of the conventional cell. Valleys with a barrier of under 15 meV between them count as one. Where two bands cross, the interpolation can make the crossing look like a valley.", "The sums count the calculated bands' states within 1.2 eV of the band edges, with BoltzTraP2's limit on the Fermi function's argument (fd._FD_XMAX) set to 60. For the second set, our script finds the mean squared velocity at each energy in bins of 0.005 meV, on up to eight randomly shifted k-meshes.", "BoltzTraP2 interpolated the bands from 675 k-points that symmetry leaves distinct, and misses further points near the edges by about 1 meV. The crystal's lattice planes lie up to 11.8 Å apart, so each k-point near a band edge was put on a line of 16 across the zone, at right angles to those planes. As a check, the sums were repeated with lines of half as many, and with a Fourier series that is smoother from one line to the next, each time with other random shifts. That changes the given tables of Seebeck coefficients and conductivities by 3% or less, with a coefficient's size taken as at least 86 μV/K and at most 500.", "The highest power factor is sought among the dopings of 10¹⁷ to 10²¹ per cm³ that give the coefficient the carriers' own sign, and leave the Fermi level within 0.5 eV of the gap. At 600 and 900 K it is still rising at one of those limits."]}, "run_times": {"this_property": ["r²SCAN+SOC single point with band energies, 9 runs (32 atoms, 20 k-points): from 24 s (bands at 5 k-points) to 85 s (bands at 38 k-points) on 16 vCPUs (AMD EPYC), summing to 8.8 min.", "Gaussian-process model of a hybrid's correction to the bands, 3 runs: 1 to 2 s each on 4 vCPUs (AMD EPYC), summing to 4 s.", "HSE06+SOC single point with band energies, 5 runs (32 atoms, 8 k-points, bands at 6 k-points, light settings): 1.8 to 2.2 min each on 32 vCPUs (AMD EPYC), summing to 10 min.", "r²SCAN+SOC single point with band energies, 9 runs (32 atoms, 20 k-points, bands at 51 k-points): 79 s to 3.3 min each on 16 vCPUs (Intel Xeon), summing to 21 min.", "BoltzTraP2, band interpolation and Boltzmann transport, 3 runs (32 atoms, 22 bands): from 29 s (355 irreducible k-points) to 37 s (675 irreducible k-points) on 4 vCPUs (AMD EPYC), summing to 98 s.", "BoltzTraP2, band interpolation and search for valleys (32 atoms, 22 bands, 222 irreducible k-points): 5 s on 4 vCPUs (AMD EPYC).", "Together these used 14 vCPU-hours."]}}